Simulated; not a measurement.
{"material": "YGa on Si(111)", "family": "metallic compounds on silicon and germanium", "design": {"semiconductor": "Si", "face": "(111)", "contact": "YGa"}, "name": "YGa on Si(111)", "semiconductor": "Si", "semiconductor_face": "(111)", "contact": "YGa", "contact_structure": "relaxed from COD 2310244", "contact_space_group": "Cmcm", "spin": "none, so any magnetic order is left out", "terminating_element": null, "segregated_element": null, "method": "Periodic cells of alternating semiconductor and contact, each with two interfaces and its own orientation of the contact, which takes the strain. The learned potential PET-MAD chose each cell's endings and arrangement. Our DFT code then relaxed all but the semiconductor's middle in r²SCAN (PAW, 480 eV). A barrier joins r²SCAN's Fermi level to the bulk's HSE06 band edges through the electrostatic potential in that middle, with spin–orbit coupling in the valence edge. It and the interface energy are means of the cell's two interfaces. The interface energy is against the bulk semiconductor and the strained contact, whose strain energy is the learned potential's, at the chemical potentials given, and against the pure element for any added atoms. A relaxation has settled once its forces are under 0.12 eV/Å and the next step promises under 0.03 eV, or once they are under 0.35 eV/Å and two steps have gained under 0.03 eV.", "check_against_measurements": {"summary": "This method failed its comparison with measurements on such contacts. Against published barriers of 12 compound contacts on Si and Ge, half of them sputtered nitrides and most with one reading, it was 0.30 eV off (root mean square). The difference between two contacts was 0.36 eV off, which is worse than the 0.26 eV of predicting none, and had the right sign in only 7 of 18 pairs that differ by 0.2 eV or more. Three of the nitrides, including the worst miss, had an amorphous layer at the interface, which the calculation lacks, but it fails without them too. SiGe and interface energies are unchecked. So these values are this method's, and aren't known to be a real contact's.", "properties": {}}, "notes": ["every interface is clean and at 0 K; the search lets the outer 3 to 4 Å of each crystal mix, which for a reactive metal can take up most or all of the contact, as that may be only 11 Å thick", "the search is short and can miss the lowest arrangement, and the barriers have no image lowering or band bending", "the k-mesh is shifted to leave out the zone's centre, so states at a band's very edge aren't sampled; a negative barrier means that the Fermi level lies in the band, and its size is rough", "VASP supplied the band edges' small steps from the k-mesh to the true extrema, and the spin–orbit shift"], "caution": "Some of these results are doubtful; see the notes after them.", "electron_barrier_eV": 0.37, "hole_barrier_eV": 0.74, "hse06_band_gap_eV": 1.12, "interface_energy_J_per_m2": 0.46, "values_are": "means over the cells", "cells_without_a_result": 0, "barrier_standard_error_eV": 0.14, "barrier_standard_error_is": "from the 0.14 eV by which such a contact's cells usually scatter", "chemical_potentials_against_the_elements_eV": {"Si": 0.0, "Y": -0.78, "Ga": -0.78}, "cells": [{"contact_face": "(010)", "contact_strains_percent": [2.3, -5.4], "area_angstrom2": 102.5, "formula": "Ga27Si127Y36", "electron_barrier_eV": 0.37, "hole_barrier_eV": 0.74, "interface_energy_J_per_m2": 0.46, "rough_electron_barriers_at_the_semiconductors_upper_and_lower_faces_from_the_field_in_its_middle_eV": [0.48, 0.27], "k_mesh": [4, 2, 1], "largest_force_eV_per_angstrom": 0.086, "relaxation_settled": true, "thickest_mixed_layer_angstrom": 2.7, "contact_atoms": 63, "contact_atoms_over_3.6_angstrom_from_the_semiconductors": 38, "structure_from_the_learned_potential": {"lattice_angstrom": [[7.693, 0.0, 0.0], [0.0, 13.324, 0.0], [1.824, 0.486, 39.693]], "species": ["Y", "Y", "Y", "Y", "Y", "Y", "Si", "Ga", "Ga", "Ga", "Y", "Y", "Y", "Y", "Y", "Y", "Si", "Si", "Si", "Si", "Si", "Si", "Si", "Si", "Si", "Si", "Si", "Si", "Si", "Si", "Si", "Si", "Si", "Si", "Si", "Si", "Si", "Si", "Si", "Si", "Si", "Si", "Si", "Si", "Si", "Si", "Si", "Si", "Si", "Si", "Si", "Si", "Si", "Si", "Si", "Si", "Si", "Si", "Si", "Si", "Si", "Si", "Si", "Si", "Si", "Si", "Si", "Si", "Si", "Si", "Si", "Si", "Si", "Si", "Si", "Si", "Si", "Si", "Si", "Si", "Si", "Si", "Si", "Si", "Si", "Si", "Si", "Si", "Si", "Si", "Si", "Si", "Si", "Si", "Si", "Si", "Si", "Si", "Si", "Si", "Si", "Si", "Si", "Si", "Si", "Si", "Si", "Si", "Si", "Si", "Si", "Si", "Si", "Si", "Si", "Si", "Si", "Si", "Si", "Si", "Si", "Si", "Si", "Si", "Si", "Si", "Si", "Si", "Si", "Si", "Si", "Si", "Si", "Si", "Y", "Si", "Si", "Si", "Si", "Si", "Si", "Y", "Y", "Y", "Y", "Y", "Si", "Si", "Y", "Y", "Y", "Y", "Y", "Y", "Ga", "Ga", "Ga", "Ga", "Ga", "Ga", "Ga", "Ga", "Ga", "Ga", "Ga", "Ga", "Y", "Y", "Y", "Y", "Y", "Y", "Y", "Y", "Y", "Y", "Y", "Y", "Ga", "Ga", "Ga", "Ga", "Ga", "Ga", "Ga", "Ga", "Ga", "Ga", "Ga", "Ga"], "cartesian_positions_angstrom": [[7.724, 1.708, -16.591], [3.84, 1.708, -16.593], [7.623, 10.614, -16.264], [3.936, 10.613, -16.272], [3.837, 6.149, -16.222], [0.027, 6.146, -16.224], [1.936, 2.698, -14.673], [5.781, 2.678, -14.639], [5.767, 11.249, -13.952], [1.928, 6.617, -13.853], [3.801, 0.275, -13.611], [0.05, 0.269, -13.609], [1.943, 9.693, -13.581], [3.833, 4.256, -13.139], [0.038, 4.255, -13.141], [5.79, 7.998, -13.542], [1.934, 12.213, -11.62], [5.779, 12.206, -11.534], [5.783, 5.61, -11.418], [1.936, 5.634, -11.368], [0.035, 8.899, -11.506], [3.845, 8.895, -11.504], [3.857, 2.132, -11.333], [7.698, 2.131, -11.334], [1.93, 3.312, -10.593], [3.87, 6.716, -10.576], [7.697, 6.719, -10.576], [5.784, 9.997, -10.653], [5.777, 3.313, -10.588], [3.842, 13.24, -10.579], [0.025, 13.24, -10.58], [1.94, 10.021, -10.6], [1.928, 3.36, -8.237], [5.778, 9.99, -8.279], [3.864, 6.664, -8.221], [7.689, 6.666, -8.222], [5.775, 3.36, -8.234], [3.852, 13.304, -8.231], [0.006, 13.303, -8.231], [1.931, 10.003, -8.242], [1.928, 1.122, -7.478], [1.93, 7.774, -7.47], [5.775, 1.12, -7.479], [5.776, 7.786, -7.458], [0.005, 4.45, -7.452], [3.851, 4.449, -7.452], [7.688, 11.088, -7.46], [3.866, 11.089, -7.459], [5.77, 7.773, -5.104], [1.923, 7.773, -5.104], [0.0, 11.104, -5.104], [5.77, 1.11, -5.104], [3.846, 11.104, -5.104], [1.923, 1.11, -5.104], [0.0, 4.442, -5.104], [3.846, 4.442, -5.104], [0.0, 8.883, -4.318], [3.846, 8.883, -4.318], [1.923, 12.214, -4.318], [0.0, 2.221, -4.318], [5.77, 12.214, -4.318], [3.846, 2.221, -4.318], [1.923, 5.552, -4.318], [5.77, 5.552, -4.318], [0.0, 8.883, -1.963], [3.846, 8.883, -1.963], [1.923, 12.214, -1.963], [0.0, 2.221, -1.963], [5.77, 12.214, -1.963], [3.846, 2.221, -1.963], [1.923, 5.552, -1.963], [5.77, 5.552, -1.963], [1.923, 9.993, -1.178], [5.77, 9.993, -1.178], [3.846, 13.324, -1.178], [1.923, 3.331, -1.178], [0.0, 0.0, -1.178], [5.77, 3.331, -1.178], [3.846, 6.662, -1.178], [0.0, 6.662, -1.178], [1.923, 9.993, 1.178], [5.77, 9.993, 1.178], [3.846, 13.324, 1.178], [1.923, 3.331, 1.178], [7.693, 13.324, 1.178], [5.77, 3.331, 1.178], [3.846, 6.662, 1.178], [7.693, 6.662, 1.178], [3.846, 11.104, 1.963], [0.0, 11.104, 1.963], [5.77, 1.11, 1.963], [3.846, 4.442, 1.963], [1.923, 1.11, 1.963], [0.0, 4.442, 1.963], [5.77, 7.773, 1.963], [1.923, 7.773, 1.963], [3.846, 11.104, 4.318], [7.693, 11.104, 4.318], [5.77, 1.11, 4.318], [3.846, 4.442, 4.318], [1.923, 1.11, 4.318], [7.693, 4.442, 4.318], [5.77, 7.773, 4.318], [1.923, 7.773, 4.318], [5.77, 12.214, 5.104], [1.923, 12.214, 5.104], [0.0, 2.221, 5.104], [5.77, 5.552, 5.104], [3.846, 2.221, 5.104], [1.923, 5.552, 5.104], [0.0, 8.883, 5.104], [3.846, 8.883, 5.104], [5.66, 5.611, 7.401], [1.999, 5.609, 7.409], [0.024, 8.848, 7.444], [3.804, 8.783, 7.436], [1.957, 12.154, 7.472], [7.675, 2.277, 7.493], [3.819, 2.246, 7.53], [5.763, 12.203, 7.578], [7.676, 6.589, 8.066], [5.745, 9.841, 8.232], [0.084, 0.026, 8.255], [5.739, 3.425, 8.251], [1.891, 3.434, 8.272], [1.933, 9.906, 8.31], [3.838, 6.678, 8.493], [3.793, 0.034, 8.385], [7.617, 5.994, 10.316], [5.773, 8.79, 10.383], [1.008, 0.018, 10.418], [5.767, 4.285, 10.462], [1.688, 4.254, 10.493], [1.92, 9.091, 10.545], [5.631, 11.776, 10.628], [3.361, 0.205, 10.756], [3.714, 4.411, 11.845], [7.614, 9.151, 11.868], [3.927, 9.07, 11.889], [7.536, 4.033, 12.082], [7.412, -0.003, 12.288], [1.855, 6.721, 12.31], [5.461, 2.055, 12.391], [5.727, 6.629, 12.342], [2.011, 11.362, 12.427], [1.821, 2.062, 12.489], [6.942, 11.114, 13.172], [4.665, 10.961, 13.33], [3.767, 4.384, 14.842], [7.642, 8.829, 14.898], [7.599, 4.354, 14.917], [3.726, 8.759, 14.945], [3.754, 13.218, 15.032], [7.678, 13.257, 15.101], [5.658, 2.148, 15.519], [5.702, 6.599, 15.516], [1.82, 6.574, 15.519], [1.871, 2.175, 15.57], [1.874, 10.996, 15.652], [5.684, 10.985, 15.725], [7.607, 6.604, 17.242], [7.598, 2.178, 17.254], [7.666, 11.0, 17.343], [3.768, 6.598, 17.235], [3.775, 2.164, 17.258], [3.726, 11.012, 17.377], [5.678, 4.402, 17.93], [5.687, 13.239, 17.973], [5.692, 8.794, 17.971], [1.85, 4.401, 17.926], [1.847, 13.263, 18.011], [1.846, 8.774, 17.996], [7.604, 6.616, 20.425], [7.6, 2.149, 20.28], [7.607, 10.991, 20.403], [3.762, 6.628, 20.449], [3.761, 2.157, 20.264], [3.756, 10.994, 20.409], [5.685, 4.385, 21.015], [5.638, 13.22, 21.029], [5.684, 8.812, 21.183], [1.833, 4.384, 21.014], [1.878, 13.221, 21.04], [1.833, 8.81, 21.188], [7.605, 4.442, 22.716], [7.602, 13.277, 22.653], [7.604, 8.793, 22.902], [3.759, 4.434, 22.69], [3.758, 13.216, 22.835], [3.757, 8.941, 22.92]]}, "structure_relaxed_in_r2scan": {"lattice_angstrom": [[7.693, 0.0, 0.0], [0.0, 13.324, 0.0], [1.832, 0.443, 39.64]], "species": ["Y", "Y", "Y", "Y", "Y", "Y", "Si", "Ga", "Ga", "Ga", "Y", "Y", "Y", "Y", "Y", "Y", "Si", "Si", "Si", "Si", "Si", "Si", "Si", "Si", "Si", "Si", "Si", "Si", "Si", "Si", "Si", "Si", "Si", "Si", "Si", "Si", "Si", "Si", "Si", "Si", "Si", "Si", "Si", "Si", "Si", "Si", "Si", "Si", "Si", "Si", "Si", "Si", "Si", "Si", "Si", "Si", "Si", "Si", "Si", "Si", "Si", "Si", "Si", "Si", "Si", "Si", "Si", "Si", "Si", "Si", "Si", "Si", "Si", "Si", "Si", "Si", "Si", "Si", "Si", "Si", "Si", "Si", "Si", "Si", "Si", "Si", "Si", "Si", "Si", "Si", "Si", "Si", "Si", "Si", "Si", "Si", "Si", "Si", "Si", "Si", "Si", "Si", "Si", "Si", "Si", "Si", "Si", "Si", "Si", "Si", "Si", "Si", "Si", "Si", "Si", "Si", "Si", "Si", "Si", "Si", "Si", "Si", "Si", "Si", "Si", "Si", "Si", "Si", "Si", "Si", "Si", "Si", "Si", "Si", "Y", "Si", "Si", "Si", "Si", "Si", "Si", "Y", "Y", "Y", "Y", "Y", "Si", "Si", "Y", "Y", "Y", "Y", "Y", "Y", "Ga", "Ga", "Ga", "Ga", "Ga", "Ga", "Ga", "Ga", "Ga", "Ga", "Ga", "Ga", "Y", "Y", "Y", "Y", "Y", "Y", "Y", "Y", "Y", "Y", "Y", "Y", "Ga", "Ga", "Ga", "Ga", "Ga", "Ga", "Ga", "Ga", "Ga", "Ga", "Ga", "Ga"], "cartesian_positions_angstrom": [[7.725, 1.744, -16.569], [3.835, 1.742, -16.564], [7.644, 10.674, -16.311], [3.915, 10.673, -16.319], [3.822, 6.189, -16.222], [0.04, 6.188, -16.227], [1.933, 2.622, -14.588], [5.783, 2.685, -14.615], [5.771, 11.275, -13.974], [1.93, 6.604, -13.844], [3.778, 0.271, -13.623], [0.072, 0.27, -13.624], [1.941, 9.582, -13.612], [3.813, 4.221, -13.175], [0.053, 4.223, -13.174], [5.783, 8.126, -13.616], [1.929, 12.225, -11.638], [5.776, 12.182, -11.574], [5.778, 5.605, -11.447], [1.932, 5.641, -11.388], [0.008, 8.863, -11.5], [3.862, 8.862, -11.496], [3.849, 2.13, -11.317], [7.706, 2.129, -11.319], [1.93, 3.32, -10.592], [3.869, 6.694, -10.565], [7.688, 6.695, -10.566], [5.781, 9.999, -10.644], [5.778, 3.308, -10.601], [3.842, 13.234, -10.591], [0.017, 13.233, -10.592], [1.934, 10.012, -10.646], [1.927, 3.354, -8.243], [5.775, 9.996, -8.275], [3.86, 6.655, -8.218], [7.689, 6.656, -8.219], [5.774, 3.356, -8.248], [3.854, 13.298, -8.235], [-0.0, 13.298, -8.236], [1.928, 9.997, -8.273], [1.927, 1.117, -7.481], [1.928, 7.775, -7.471], [5.773, 1.12, -7.481], [5.774, 7.785, -7.456], [0.004, 4.442, -7.447], [3.851, 4.442, -7.447], [7.693, 11.087, -7.46], [3.856, 11.086, -7.46], [5.77, 7.773, -5.104], [1.923, 7.773, -5.104], [0.0, 11.104, -5.104], [5.77, 1.11, -5.104], [3.846, 11.104, -5.104], [1.923, 1.11, -5.104], [0.0, 4.442, -5.104], [3.846, 4.442, -5.104], [0.0, 8.883, -4.318], [3.846, 8.883, -4.318], [1.923, 12.214, -4.318], [0.0, 2.221, -4.318], [5.77, 12.214, -4.318], [3.846, 2.221, -4.318], [1.923, 5.552, -4.318], [5.77, 5.552, -4.318], [0.0, 8.883, -1.963], [3.846, 8.883, -1.963], [1.923, 12.214, -1.963], [0.0, 2.221, -1.963], [5.77, 12.214, -1.963], [3.846, 2.221, -1.963], [1.923, 5.552, -1.963], [5.77, 5.552, -1.963], [1.923, 9.993, -1.178], [5.77, 9.993, -1.178], [3.846, 13.324, -1.178], [1.923, 3.331, -1.178], [0.0, 0.0, -1.178], [5.77, 3.331, -1.178], [3.846, 6.662, -1.178], [0.0, 6.662, -1.178], [1.923, 9.993, 1.178], [5.77, 9.993, 1.178], [3.846, 13.324, 1.178], [1.923, 3.331, 1.178], [7.693, 13.324, 1.178], [5.77, 3.331, 1.178], [3.846, 6.662, 1.178], [7.693, 6.662, 1.178], [3.846, 11.104, 1.963], [0.0, 11.104, 1.963], [5.77, 1.11, 1.963], [3.846, 4.442, 1.963], [1.923, 1.11, 1.963], [0.0, 4.442, 1.963], [5.77, 7.773, 1.963], [1.923, 7.773, 1.963], [3.846, 11.104, 4.318], [7.693, 11.104, 4.318], [5.77, 1.11, 4.318], [3.846, 4.442, 4.318], [1.923, 1.11, 4.318], [7.693, 4.442, 4.318], [5.77, 7.773, 4.318], [1.923, 7.773, 4.318], [5.77, 12.214, 5.104], [1.923, 12.214, 5.104], [0.0, 2.221, 5.104], [5.77, 5.552, 5.104], [3.846, 2.221, 5.104], [1.923, 5.552, 5.104], [0.0, 8.883, 5.104], [3.846, 8.883, 5.104], [5.658, 5.605, 7.397], [2.016, 5.595, 7.407], [0.023, 8.84, 7.452], [3.807, 8.776, 7.448], [1.949, 12.149, 7.475], [7.68, 2.261, 7.493], [3.83, 2.241, 7.53], [5.769, 12.186, 7.583], [7.684, 6.57, 8.049], [5.745, 9.826, 8.26], [0.08, 0.017, 8.265], [5.751, 3.413, 8.241], [1.895, 3.417, 8.258], [1.933, 9.912, 8.322], [3.839, 6.669, 8.499], [3.795, 0.024, 8.376], [7.611, 5.999, 10.3], [5.762, 8.817, 10.428], [0.969, 0.096, 10.437], [5.774, 4.286, 10.452], [1.672, 4.249, 10.482], [1.904, 9.117, 10.567], [5.633, 11.763, 10.676], [3.338, 0.229, 10.734], [3.708, 4.425, 11.849], [7.603, 9.172, 11.888], [3.898, 9.091, 11.904], [7.534, 4.075, 12.09], [7.387, 0.015, 12.315], [1.837, 6.72, 12.311], [5.468, 2.1, 12.362], [5.717, 6.626, 12.346], [1.991, 11.42, 12.401], [1.801, 2.105, 12.471], [6.932, 11.112, 13.25], [4.637, 10.968, 13.337], [3.776, 4.376, 14.849], [7.644, 8.802, 14.914], [7.595, 4.356, 14.922], [3.748, 8.745, 14.944], [3.766, 13.248, 15.014], [7.676, 13.292, 15.102], [5.656, 2.145, 15.533], [5.704, 6.59, 15.544], [1.833, 6.563, 15.531], [1.882, 2.173, 15.583], [1.866, 11.011, 15.621], [5.703, 11.001, 15.693], [7.618, 6.612, 17.227], [7.598, 2.187, 17.24], [7.664, 11.016, 17.329], [3.77, 6.608, 17.232], [3.777, 2.186, 17.248], [3.732, 11.027, 17.34], [5.687, 4.414, 17.917], [5.694, 13.267, 17.986], [5.698, 8.786, 17.963], [1.859, 4.407, 17.911], [1.866, 13.282, 18.002], [1.855, 8.776, 17.963], [7.607, 6.627, 20.409], [7.607, 2.152, 20.235], [7.621, 10.996, 20.368], [3.771, 6.632, 20.423], [3.77, 2.17, 20.226], [3.758, 10.984, 20.366], [5.687, 4.38, 21.025], [5.637, 13.233, 20.989], [5.688, 8.812, 21.166], [1.843, 4.384, 21.021], [1.892, 13.237, 20.997], [1.842, 8.808, 21.168], [7.611, 4.471, 22.703], [7.61, 13.296, 22.592], [7.611, 8.809, 22.877], [3.764, 4.417, 22.68], [3.766, 13.227, 22.727], [3.764, 8.93, 22.904]]}}], "notes_on_the_results": {"notes": ["the chemical potentials given are in the middle of the range that the two crystals allow; the search could add or remove atoms at those, as if from a reservoir, and the interface energy includes what that gained; had the two crystals been their only source, with pure elements left over, the same cells would give about 1.0 J/m², or less if those elements reacted in turn", "in its cell the two crystals have mixed, so the interface isn't abrupt: the barrier there is that of the mixed layer found, and not of the contact's own crystal and face, and the interface energy includes the heat of that reaction, as far as this thin cell and short search let it go"]}, "run_times": ["structure search with the learned potential PET-MAD, 3 runs (165 to 190 atoms): 781 to 919 s each on 16 vCPUs (AMD EPYC).", "r²SCAN relaxation in our DFT code (190 atoms): 326 s on 16 vCPUs (Intel Xeon).", "r²SCAN single point in our DFT code (190 atoms): 507 s on 16 vCPUs (AMD EPYC)."]}